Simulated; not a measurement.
{"formula": "Al2SiO4(OH)2", "space_group": "Pnma", "property": "the thermal expansion, the Grüneisen parameter, and the volume and bulk modulus when warm", "method": {"name": "quasi-harmonic phonons, starting from the crystal as relaxed in r²SCAN", "program": "The DFT code; the learned potential PET-OMAD; the learned potential PET-MAD; the learned potential PET-OMat", "settings": {"functional": "PBEsol", "axes": false}, "run_in": "PBEsol", "by_quantity": ["bulk modulus: PBEsol, Reuss's bound at 300 K, on the crystal relaxed again in that", "Grüneisen parameter: PBEsol, quasi-harmonic to first order, at 300 K, on the crystal relaxed again in that", "heat capacity: PBEsol, quasi-harmonic to first order, at constant pressure, with the electrons' part, if any, at 300 K, on the crystal relaxed again in that", "linear thermal expansion: PBEsol, quasi-harmonic to first order, at 300 K, on the crystal relaxed again in that; a mean over directions", "mean linear thermal expansion: PBEsol, quasi-harmonic to first order, on the crystal relaxed again in that; a mean over directions"], "in_general": "Phonons at a few wavevectors are calculated with the crystal pulled and pushed, after relaxing it in the chosen functional. Grüneisen's relation gives the expansion, at the volume of 0 K. Further anharmonicity and magnetic disorder are left out. For 50 simple crystals at 300 K, PBEsol and r²SCAN were typically 5–10% off measurement, and one time in ten a quarter off (Adachi, 2009; Corruccini and Gniewek, 1961; others). The DFT code gives the forces and stresses. Our own scripts take the compliance and the phonons by finite differences, and sum over the modes. Learned potentials, on structures that they relaxed, usually guide the choice of wavevectors and swelling.", "caveats": ["This first-order formula was chosen here over the full quasi-harmonic one because it matched measured expansions better, and this crystal may have been among those compared.", "The real crystal has each H in one of two places at random. This is an ordered model of it."]}, "caution": "Some of these results are doubtful; see the notes after them.", "structure": {"cell": {"a": 8.957, "b": 8.529, "c": 4.669}, "sites": [["Al", "8d", 0.1299, 0.0807, 0.0955], ["H", "8d", 0.222, 0.1355, 0.5528], ["Si", "4c", 0.4391, 0.25, 0.8982], ["O", "4c", 0.0298, 0.25, 0.2957], ["O", "4c", 0.2544, 0.25, 0.9316], ["O", "8d", 0.0078, 0.5951, 0.2124], ["O", "8d", 0.2483, 0.5624, 0.907]], "relaxed_in": "r²SCAN", "starting_structure": "a calculated one from the Open Quantum Materials Database"}, "values": {"mean_linear_thermal_expansion_at_300_K_by_PBEsol_in_10⁻⁶/K": 7.6, "mean_linear_thermal_expansion_from_300_to_1000_K_by_PBEsol_in_10⁻⁶/K": 9.8, "mean_Grüneisen_parameter_at_300_K_by_PBEsol": 1.12, "thermal_pressure_coefficient_at_300_K_by_PBEsol_in_MPa/K": 3.34, "Reuss_bulk_modulus_at_300_K_by_PBEsol_in_GPa": "145.1 (and 152.8 at 0 K without vibrations)", "heat_capacity_at_constant_pressure_at_300_K_by_PBEsol_in_J/(K·mol_of_atoms)": 14.9, "volume_at_300_K_with_vibrations_by_PBEsol_in_Å³_per_atom": "8.25 (and 8.14 without them)", "mean_linear_thermal_expansion_at_300_K_in_the_full_quasi-harmonic_approximation_by_PBEsol_in_10⁻⁶/K": 7.8, "share_of_the_positive_part_of_the_expansion_at_300_K_that_modes_with_a_negative_Grüneisen_parameter_cancel_by_PBEsol_in_%": 0}, "notes_on_the_results": {"notes": ["Thermal expansion, quasi-harmonic to first order, in the DFT code with PBEsol, after relaxing the crystal again in that method, to 8.14 Å³ per atom. The phonons are frozen waves at one special wavevector, in a supercell of 176 atoms, with the crystal pulled and pushed by up to 0.8%. As a check, a set that samples the zone more coarsely (2 special wavevectors, in supercells of up to 88 atoms) gives a mean coefficient of 7.7 × 10⁻⁶/K and a mean Grüneisen parameter of 1.15. Both sets were chosen from the lattice alone, since none of the learned potentials could guide the choice.", "At 300 K the mean linear coefficient is 7.6 × 10⁻⁶/K. The mean coefficient is 2.2 at 100 K, 5.5 at 200 K, 8.8 at 400 K, 9.5 at 500 K, 10.3 at 700 K, 10.7 at 1000 K and 10.9 at 1300 K, and averages 9.8 from 300 to 1000 K. The modes and the stiffness are kept as at 0 K, so a real crystal's coefficient usually rises further when hot.", "At 300 K the coefficient is the mean Grüneisen parameter, 1.12, times the heat capacity, 2.98 J/(K cm³), over three times the bulk modulus, 147.0 GPa by Reuss's bound, all at the volume that zero-point motion gives at 0 K. The first two multiply to the thermal pressure coefficient, by which the pressure rises at fixed volume: 3.34 MPa/K. The full quasi-harmonic approximation, which lets the crystal soften as it swells and here, as a simplification, takes each frequency as a straight line in the strain, gives 7.8 × 10⁻⁶/K, and in insulators tends to overshoot.", "The lowest third of the modes, at 256 cm⁻¹ on average and with 56% of their kinetic energy on O, have a Grüneisen parameter of 1.22, and add 4.1 × 10⁻⁶/K to the mean coefficient. For the middle third (486 cm⁻¹, 64% on O) those are 1.06 and 2.6, and for the highest (1352 cm⁻¹, 44% on O) 0.92 and 0.9. In the coarser set of wavevectors the parameters differ from these by up to 0.05, and the frequencies by up to 1%. Modes with a negative Grüneisen parameter cancel under 1% of what the rest adds. In the coarser set that share is 0%.", "Zero-point motion changes the static crystal's volume by +1.07%, and warming to 300 K by a further +0.34%, which makes 8.25 Å³ per atom. That takes the bulk modulus from the static crystal's 152.8 GPa to 145.1. The heat capacity at 300 K is 14.7 J/(K·mol of atoms) at constant volume, and 14.9 at constant pressure.", "The calculated modes' frequencies follow, in cm⁻¹ at the volume of 0 K, with each one's Grüneisen parameter under an even pressure in brackets. At q = (1/4, 1/4, 1/4): 111 (1.72), 111 (1.15), 128 (2.12), 131 (2.37), 139 (2.29), 148 (2.38), 164 (1.22), 176 (1.34), 181 (1.33), 186 (1.34), 190 (1.62), 208 (1.12), 210 (1.18), 220 (1.19), 227 (0.94), 230 (1.30), 235 (0.98), 241 (1.15), 249 (0.71), 255 (0.76), 259 (1.13), 265 (0.83), 266 (0.83), 275 (1.07), 281 (0.99), 284 (1.09), 287 (0.73), 291 (0.83), 296 (1.11), 303 (1.20), 305 (0.95), 308 (1.18), 314 (0.96), 322 (1.20), 324 (0.96), 331 (0.99), 331 (1.14), 341 (1.19), 344 (0.97), 350 (1.26), 354 (1.23), 360 (0.97), 360 (1.16), 366 (0.97), 371 (1.08), 374 (0.94), 378 (1.06), 386 (1.00), 389 (1.12), 391 (1.48), 405 (1.02), 407 (1.21), 408 (1.20), 412 (0.99), 420 (1.07), 422 (1.07), 428 (1.13), 431 (1.20), 431 (1.21), 442 (0.84), 445 (1.08), 448 (1.21), 454 (0.95), 456 (1.09), 460 (1.05), 467 (1.29), 473 (0.87), 478 (0.87), 486 (1.30), 493 (1.22), 498 (1.37), 510 (1.21), 521 (0.83), 528 (0.99), 535 (0.94), 540 (1.03), 548 (0.82), 561 (0.92), 566 (0.88), 575 (0.73), 589 (0.93), 592 (0.83), 594 (1.09), 600 (1.10), 606 (1.16), 621 (1.02), 626 (1.01), 633 (1.03), 641 (1.30), 642 (0.95), 647 (1.14), 658 (1.15), 686 (0.99), 691 (1.01), 700 (0.94), 704 (0.95), 718 (0.86), 720 (0.95), 724 (0.90), 729 (0.92), 788 (0.91), 797 (0.92), 806 (0.97), 812 (1.01), 816 (1.04), 820 (1.03), 830 (0.95), 838 (0.93), 860 (1.03), 869 (1.01), 883 (0.96), 890 (0.99), 920 (0.87), 925 (0.89), 940 (0.82), 943 (0.91), 1041 (0.22), 1043 (0.22), 1052 (0.16), 1054 (0.18), 1152 (0.49), 1157 (0.54), 1159 (0.53), 1174 (0.48), 3564 (−0.10), 3566 (−0.10), 3568 (−0.10), 3569 (−0.10), 3596 (−0.03), 2 × 3598 (−0.03), 3602 (−0.02). Here q is in the reciprocal axes of the conventional cell.", "In DFT the crystal is stable at the wavevectors that were calculated, at the volume that it has at rest. But in the learned potentials PET-OMAD, PET-MAD and PET-OMat, which relax the structure in place of DFT, the crystal has imaginary modes of 116i, 114i and 88i cm⁻¹ at rest or under a slight strain. None of the distortions that DFT tried, frozen in with nothing relaxed, lowers its energy noticeably. If it has a very soft mode after all, DFT's wavevectors miss what that adds. Left out are defects, melting and other changes of phase, and any anharmonicity beyond the modes' shift with strain."], "on_the_method": {"caveats": ["In DFT the crystal is stable at the wavevectors that were calculated, at the volume that it has at rest. But in the learned potentials PET-OMAD, PET-MAD and PET-OMat, which relax the structure in place of DFT, the crystal has imaginary modes of 116i, 114i and 88i cm⁻¹ at rest or under a slight strain."]}}, "run_times": {"this_calculation": ["PBEsol single point, 47 runs (44 atoms): from 6 s (24 k-points) to 31 s (72 k-points) on 4 vCPUs, summing to 13 min.", "PBEsol single point, 212 runs: from 5 s (44 atoms, 108 k-points) to 69 s (176 atoms, 8 k-points) on 16 vCPUs, summing to 77 min.", "PBEsol relaxation (44 atoms, 24 k-points, 7 steps): 5 s on 16 vCPUs (AMD EPYC).", "The learned potential PET-OMAD, relaxation, and quasi-harmonic phonons in supercells (44-atom unit cell): 3.3 min on 16 vCPUs (Intel Xeon).", "The learned potential PET-MAD, relaxation, and quasi-harmonic phonons in supercells (44-atom unit cell): 3.5 min on 16 vCPUs (AMD EPYC).", "The learned potential PET-OMat, relaxation, and quasi-harmonic phonons in supercells (44-atom unit cell): 3.1 min on 16 vCPUs (AMD EPYC).", "The learned potential PET-MAD, search for soft phonons and shears in small supercells, with nothing relaxed (44-atom unit cell, 8 irreducible q-points): 2.8 min on 4 vCPUs (AMD EPYC).", "The learned potential PET-OMat, search for soft phonons and shears in small supercells, with nothing relaxed (44-atom unit cell, 8 irreducible q-points): 2.4 min on 4 vCPUs (AMD EPYC).", "Together these used 24 vCPU-hours."]}}